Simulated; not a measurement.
{"formula": "Mn4O7F", "space_group": "Pc", "property": "orbital make-up of the electronic states", "method": {"name": "r²SCAN+U (U = 1.7 eV on Mn), with Löwdin's projections of the states", "program": "our DFT code", "known_error": "In our tests on eleven compounds of Cr to Ni, VASP's U, which acts on other orbitals than our DFT code's, gave the d states 1 to 9 points more of the valence edge, in one made the lowest empty state another band's, and moved the d states' centre up by up to 0.4 eV and the anion's p down by up to 0.6 in the five where those were compared, while another choice of orbitals often changes a share by 10 to 60% of itself."}, "notes": ["Our DFT code projects the states on free atoms' orbitals, made orthogonal by Löwdin's method, and our own script averages over energy, so counts and shares are approximate.", "A shell's centre is the mean energy of the middle 80% of its filled states, over all its element's atoms, and its marks are the means around their 10% and 90% points. Its count includes its share of the bonds, so a formally empty shell has one too.", "What a shell has below the lowest energy that is counted, as in the 2s bands of N, O and F, is left out, so its count can be short.", "Energies are from the Fermi level, and states are counted down to −12 eV. A shell may have gaps between its marks, so its centre is a mean and needn't be a level. Weight in a distant band can pull a mark far out, and the centre too.", "The U lowers the filled states of the shell that it acts on and raises the empty ones, so these figures depend on its size.", "Densities of states are of both spins, and are converged to about 5%, except beside narrow peaks and in dips. Those at the Fermi level are averaged over about 0.1 eV, so beside a steep edge they take in its tail.", "The rest of the states lies in shells that aren't named, such as most elements' outer s, or in no orbital, as between the atoms. Most metals' empty p shells aren't projected on, so their neighbours' counts and shares take in part of that weight.", "The remaining notes are on the crystal's structure and ground state.", "r²SCAN+U can choose the wrong magnetic order, or give one to a crystal that really has none."], "caution": "The crystal's structure or ground state is in some doubt; see the notes after the results.", "structure": {"cell": {"a": 4.87, "b": 8.792, "c": 5.382, "beta": 90.29}, "sites": [["Mn", "2a", 0, 0.1149, 0], ["Mn", "2a", -0.0004, 0.3763, 0.5434], ["Mn", "2a", 0.502, 0.1251, 0.7271], ["Mn", "2a", 0.5138, 0.3769, 0.2324], ["O", "2a", 0.1765, 0.236, 0.7642], ["O", "2a", 0.3302, 0.0035, 0.9778], ["O", "2a", 0.3366, 0.4878, 0.4909], ["O", "2a", 0.6726, 0.2555, 0.4897], ["O", "2a", 0.6788, 0.2367, 0.9835], ["O", "2a", 0.8289, 0.0066, 0.7523], ["O", "2a", 0.8364, 0.4845, 0.2729], ["F", "2a", 0.1715, 0.2484, 0.2461]], "relaxed_in": "r²SCAN+U (U = 1.7 eV on Mn)", "starting_structure": "a calculated one from the Materials Project"}, "values": {"filled_shells": {"Mn 3d": {"electrons_per_atom": 4.8, "centre_eV": -4.98, "lower_mark_eV": -7.3, "upper_mark_eV": -2.2}, "O 2p": {"electrons_per_atom": 4.9, "centre_eV": -4.13, "lower_mark_eV": -6.8, "upper_mark_eV": -1.6}, "F 2p": {"electrons_per_atom": 5.6, "centre_eV": -6.31, "lower_mark_eV": -8.0, "upper_mark_eV": -3.9}}, "states_at_the_fermi_level_per_eV_per_atom": 0.059, "mean_states_per_eV_per_atom_in_ranges_from_the_fermi_level": {"−1.5 to 0 eV": 0.21, "−0.3 to 0 eV": 0.052, "0 to 0.3 eV": 0.16, "0 to 1.5 eV": 0.21}, "shares_at_the_fermi_level_percent": {"Mn 3d": 54, "O 2p": 36, "F 2p": 1, "the rest": 8}, "states_at_the_fermi_level_per_eV_per_atom_of_its_element": {"Mn 3d": 0.097, "O 2p": 0.037, "F 2p": 0.01}}, "ground_state": {"method": "r²SCAN+U", "program": "our DFT code", "energy_above_hull_meV_per_atom": 49, "magnetic_order": "ferromagnetic", "kind_of_order_is_decided_in_this_method": false}, "notes_on_the_results": {"notes": ["Within 1.5 eV of the Fermi level the density of states, per eV and atom and averaged over about 0.1 eV, is highest (0.62) at the lower end of that range. Within 1.5 eV of the Fermi level it is lowest (0.050) at −0.05 eV.", "The remaining notes are on the crystal's structure and ground state.", "The magnetic order is undecided, since the lowest states are too close to rank with confidence.", "The electrons with a U may settle in several states, and this is the lowest that a search found in this cell.", "The crystal comes out as a metal with its U, which suits insulators: a U favours moments, and an order of charges or orbitals that would open a gap can be missed."]}, "run_times": {"this_property": ["Our DFT code, r²SCAN+U single point with density of states (24 atoms, 196 k-points, 1,344-point k-mesh for the density of states, spin-polarised): 7.5 min on 16 vCPUs (AMD EPYC)."]}}